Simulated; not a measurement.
{"formula": "CaIn2F8", "space_group": "C2/m", "property": "point defect", "of": {"defect": "O on F's site", "site": ["F", "8j", 0.1433, 0.1921, 0.3206]}, "method": {"name": "r²SCAN supercell at one k-point, searched from several starting structures in PBEsol, relaxed in VASP, given its energies by single points in our DFT code, corrected for its size, and set against HSE06's band edges", "program": "VASP 6.6.1 for the supercells' structures, with our DFT code for their energies, our DFT code for the band edges and the permittivity, and pydefect 0.10.1 for the correction", "known_error": "Twenty-four acceptors' levels were 0.26 eV from measured ones on average, and mostly too deep; formation energies were 0.5 eV off for Schottky and Frenkel pairs, nearly all in halides, and a like calculation of neutral oxygen vacancies was 0.8 eV off. All those tests but the oxygen vacancies' had VASP's energies for the supercells, and not our DFT code's. The cells weren't relaxed again in our DFT code, which would usually change the energies only slightly. A capture's relaxation and emission peak are more sensitive to that."}, "notes": ["The remaining notes are on the crystal's structure and ground state.", "The gap of a halide in r²SCAN is typically 25 to 35% too narrow, by our tests."], "caution": "Some of these results are doubtful; see the notes after them.", "values": {"host_band_gap_eV": 6.9, "stable_charges": [3, 2, 1, 0, -1], "further_charges_may_be_stable": true, "transition_levels": [{"charges": "+3/+2", "above_valence_band_eV": 1.11, "below_conduction_band_eV": 5.79}, {"charges": "+2/+1", "above_valence_band_eV": 1.45, "below_conduction_band_eV": 5.45}, {"charges": "+1/0", "above_valence_band_eV": 1.98, "below_conduction_band_eV": 4.92}, {"charges": "0/-1", "above_valence_band_eV": 3.96, "below_conduction_band_eV": 2.94}], "formation_energy_with_fermi_level_at_valence_band_top_eV": {"+3": null, "+2": -1.36, "+1": null, "0": 2.07, "-1": 6.03}, "formation_energy_with_fermi_level_in_mid_gap_eV": 2.07, "growth_for_these_energies": {"favours_the_defect": "most", "chemical_potentials_from_elements_at_0_K_eV": {"O": -1.1, "F": -2.7}, "in_equilibrium_with": ["the phases into which the crystal would decompose, in its place", "O₂ gas at 1000 K and 1 bar", "solid InF₃ from the Materials Project", "solid InOF from the Materials Project"]}, "unpaired_electrons": {"+3": null, "+2": 1, "+1": null, "0": 1, "-1": 0}, "capture_of_a_carrier": {"charge_before": -1, "captures": "hole", "zero_phonon_line_eV": 3.96, "relaxation_energy_eV": 1.86, "mean_phonon_energy_meV": 39, "huang_rhys_factor": 47.2, "classical_barrier_to_nonradiative_capture_eV": 0.59, "emission_peak_if_radiative_eV": 2.1, "emission_width_at_300_K_eV": 0.8}}, "structure": {"cell": {"a": 8.886, "b": 6.689, "c": 5.512, "beta": 103.21}, "sites": [["Ca", "2a", 0, 0, 0], ["In", "4i", 0.3192, 0, 0.5561], ["F", "4i", 0.1883, 0, 0.811], ["F", "4i", 0.438, 0, 0.2683], ["F", "8j", 0.1433, 0.1921, 0.3206]], "relaxed_in": "r²SCAN", "starting_structure": "a calculated one from the Alexandria database"}, "ground_state": {"method": "r²SCAN", "program": "our DFT code", "energy_above_hull_meV_per_atom": 33, "magnetic_order": "none"}, "notes_on_the_results": {"notes": ["Charges from +3 to −1 were calculated, in a supercell of 88 atoms whose images lie 11.5 Å apart. There, at one mean-value k-point, away from Γ, VASP relaxed 19 defect structures with PBEsol, and then, with r²SCAN, the best at each charge that the defect held. A relaxation stops, often at its first step in the second functional, once it is predicted to gain under 4 meV more in the first or 8 meV in the second, and that gain is counted. One that runs out of steps may have up to 50 meV left. The size correction (after Kumagai and Oba) uses a static permittivity of 5.0 to 10.6 by axis. Of three sites it is on the one that is lowest at a charge of −1, by 0.20 and 1.16 eV in PBEsol. Its other charges were started only there, and on another site its levels may differ.", "Aligned by the mean electrostatic potential, HSE06's valence-band top lies 1.09 eV below r²SCAN's, and its conduction-band bottom 0.37 eV above r²SCAN's, whose gap is 5.45 eV with the supercell's settings. Unless it is said below, a deep level stays put while those edges move, so its depth changes by that edge's shift.", "The formation energies and levels are from single points in our DFT code with r²SCAN, at the same k-point, on the structures that VASP relaxed: the perfect cell's and the defect's at charges of +3, +2, +1, 0 and −1. The elements' energies are our DFT code's too, as the chemical potentials are. The structures, the spins, the orbitals that decide which states count and the relaxation that follows a capture are VASP's. So are r²SCAN's own gap and band edges above, and the energy by which the perfect crystal traps a carrier, which therefore compares only roughly with the energies here.", "At a charge of −1, it has 2 In at 2.04 Å, 1 Ca at 2.21 Å and 2 F at 2.64 to 2.69 Å, where F had 2 In at 2.17 to 2.20 Å, 1 Ca at 2.32 Å and 2 F at 2.53 to 2.57 Å. At a charge of 0, with one unpaired electron and 89% of the atoms' spin on one O, it has 2 In at 2.18 to 2.21 Å, 1 Ca at 2.39 Å and 3 F at 2.48 to 2.62 Å, where F had 2 In at 2.17 to 2.20 Å, 1 Ca at 2.32 Å and 2 F at 2.53 to 2.57 Å. At a charge of +1, it has 2 F at 1.46 to 2.55 Å and 2 In at 2.23 to 2.37 Å, where F had 2 In at 2.17 to 2.20 Å, 1 Ca at 2.32 Å and 2 F at 2.53 to 2.57 Å (of which 1 Ca is now 2.57 Å away and 1 F is now 2.80 Å away), and lies 0.4 Å off the site, and one F atom has moved 1.1 Å towards the defect's site. At a charge of +2, with one unpaired electron and 72% of the atoms' spin on one O, it has 2 F at 1.36 to 2.58 Å, where F had 2 In at 2.17 to 2.20 Å, 1 Ca at 2.32 Å and 2 F at 2.53 to 2.57 Å (of which 1 Ca is now 2.71 Å away, 2 In are now 2.75 to 3.01 Å away and 1 F is now 3.04 Å away), and lies 0.6 Å off the site, and one F atom has moved 1.5 Å towards the defect's site. At a charge of +3, it has 2 F at 1.43 Å, where F had 2 In at 2.17 to 2.20 Å, 1 Ca at 2.32 Å and 2 F at 2.53 to 2.57 Å (of which 1 Ca is now 3.34 Å away, 2 In are now 2.74 to 3.42 Å away and 2 F are now 2.73 to 3.52 Å away), and lies 1.2 Å off the site, and one F atom has moved 2.4 Å towards the defect's site.", "These energies put the crystal 33 meV per atom above its competing phases of other formulas, so it is taken as level with them, which narrows the chemical potentials' range or fixes them.", "At a charge of −1 the defect can capture a hole from the valence-band top, which frees 3.96 eV. The atoms then move, by 4.8 amu^½ Å in mass-weighted distance, and give 1.86 eV to phonons, so the emission peaks at 2.10 eV. Of that relaxation, 0.57 eV is the correction for the cell's size, mostly for the ions' polarisation beyond it. The motion and its forces are only those within the cell. By the forces that set off that motion, the phonons' mean energy is 39 meV, and so the Huang–Rhys factor is 47. That makes the band 0.64 eV wide at half its height in the cold, and 0.80 eV at 300 K. The two states' parabolas cross 0.59 eV up, which is the classical barrier to capture without light. Any error in HSE06's gap passes into these energies. Stiff modes rule the phonons' mean energy, so the Huang–Rhys factor is a lower bound. The hole is taken from its band's edge, though by this method it first traps itself in this crystal, by 1.89 eV, which would lower the zero-phonon line by as much. In our tests in GaN, this method's emission peaks were 0.15 to 0.9 eV too low.", "At a charge of +3 at least one starting structure didn't settle, or rearranged the whole cell, and is left out.", "F₂ and O₂ are taken as no richer than at 1000 K and 1 bar, and all else is at 0 K. With the Fermi level near enough to the valence-band top, or less than 0.87 eV below the conduction-band bottom, its energy is below zero, so it would form until it had pushed the Fermi level back.", "The size correction reaches 2.1 eV, so the energy at a charge of +3 is less sure. By this method, the last hole at a charge of +3, +2 and +1 is bound hardly more deeply, if at all, than one that traps itself in the perfect crystal, which gains 1.89 eV with its self-interaction avoided. So it may belong or pass to the host, and those charges may not be stable. No charge more positive than +3 was calculated, though it may reach one, so a level may be missing, and the formation energy too high. Only the nearest neighbours are listed, so longer bonds may be left out. HSE06 often makes so wide a gap too narrow, by a few tenths of an eV or, in the widest, by over 2 eV, so levels may lie further from one edge or both than is given, and one just inside the true gap may be missed. The edges' error also passes into the formation energies of charged states, and of those with a shallow or localised carrier.", "With two or more holes, this defect may have a lower structure than the search found, since the atoms around it can then bond or move in more ways than were tried. So the values that this is likeliest to change aren't given, and the others are for the structures that were found."]}, "run_times": {"this_property": ["Our DFT code, r²SCAN single point (11 atoms, 60 k-points): 13 s on 4 vCPUs (Intel Xeon).", "Our DFT code, HSE06 single point (11 atoms, 36 k-points): 15 s on 16 vCPUs (AMD EPYC).", "Our DFT code, r²SCAN single point with band energies (11 atoms, 147 k-points, bands at 4 k-points): 11 s on 4 vCPUs (Intel Xeon).", "Our DFT code, r²SCAN DFPT Γ-point phonons, permittivity and Born charges with their ground state (11 atoms, 60 k-points, further k-points of its own for the field's response): 20 s on 16 vCPUs (AMD EPYC).", "pydefect, finite-size charge corrections, 22 runs: 1 to 5 s each on 4 vCPUs, summing to 53 s.", "Our DFT code, r²SCAN single point, 6 runs (88 atoms, 1 k-point): from 22 s (charged cell) to 62 s (spin-polarised, charged cell) on 4 vCPUs (Intel Xeon), summing to 3.5 min.", "Its runs, timed or not, include those on the perfect crystal, and any on an element, but not those behind its hull of competing phases."]}}